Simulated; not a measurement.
{"material": "amorphous Si₇₈B₁₃Ca₉ oxynitride with 10% N", "nominal_atomic_percent": {"B": 4.72, "Ca": 3.26, "N": 6.37, "O": 57.36, "Si": 28.29}, "how_its_cells_were_made": "The learned potential PET-MAD-S 1.6 cooled 6 melts of about 100 atoms (starting temperature 4300 to 4500 K) at 120 K/ps, with its pressure corrected to DFT's, to 45% of their starting temperature, and then to 300 K in a few ps. VASP, in r²SCAN+rVV10 without spin, then relaxed each glass's atoms and volume at 0 K. Springs kept the hot anions from pairing. So fast a quench leaves more disorder than a real glass has, and the composition may really crystallise or unmix.", "caution": "Some of these results are doubtful; see the notes after them.", "cell": "Number 1 of 6. One cell's values scatter about the glass's.", "atoms_in_the_cell": {"B": 5, "Ca": 3, "N": 7, "O": 58, "Si": 29}, "structure": {"method": "A learned potential's quench, last relaxed in r²SCAN+rVV10 by our DFT code.", "cubic_cell_side_angstrom": 11.045, "positions_angstrom": {"B": [[9.61, 0.83, 7.06], [9.73, 3.02, 3.5], [10.64, 2.99, 5.88], [7.68, 9.8, 0.29], [5.52, 0.75, 7.0]], "Ca": [[5.73, 5.43, 2.95], [10.29, 1.29, 0.87], [1.46, 0.94, 7.19]], "N": [[1.54, 2.88, 8.83], [4.8, 1.54, 6.26], [9.38, 10.7, 7.76], [3.46, 1.71, 2.47], [2.7, 8.85, 9.81], [7.7, 10.22, 9.95], [9.95, 1.96, 6.57]], "O": [[3.18, 10.74, 0.7], [2.14, 4.1, 1.81], [3.02, 6.35, 2.77], [4.34, 8.18, 0.69], [4.96, 10.43, 9.89], [6.11, 6.18, 0.94], [0.06, 6.54, 6.34], [9.47, 7.76, 7.92], [6.68, 5.96, 8.4], [3.65, 8.37, 4.34], [1.18, 7.76, 4.22], [6.21, 1.58, 3.11], [5.51, 4.03, 6.99], [9.91, 6.8, 3.95], [10.45, 10.77, 2.87], [2.63, 0.55, 9.4], [7.48, 4.21, 2.71], [8.88, 1.93, 3.47], [5.74, 7.85, 2.85], [9.96, 3.61, 2.27], [0.86, 0.56, 5.12], [0.72, 7.44, 8.91], [7.6, 0.35, 5.03], [10.45, 10.73, 10.41], [9.06, 5.97, 1.51], [10.01, 8.37, 1.87], [2.54, 6.29, 0.19], [2.38, 5.23, 7.72], [5.1, 3.54, 1.53], [0.82, 1.81, 2.76], [4.41, 6.8, 9.5], [6.08, 8.54, 8.41], [5.31, 4.24, 9.75], [1.05, 9.93, 7.81], [7.94, 9.06, 6.28], [8.28, 9.32, 3.62], [4.65, 10.29, 2.8], [10.34, 3.47, 4.62], [6.89, 8.79, 0.67], [8.51, 3.73, 0.16], [8.91, 1.57, 9.81], [0.7, 3.6, 6.44], [10.37, 8.91, 5.67], [3.77, 2.46, 10.64], [4.81, 3.47, 4.25], [2.54, 7.88, 7.21], [4.7, 6.64, 6.98], [1.47, 1.99, 0.39], [2.88, 6.04, 5.3], [8.49, 10.44, 1.24], [1.99, 10.51, 2.96], [7.53, 3.46, 8.68], [0.55, 6.23, 1.91], [7.06, 2.84, 5.29], [6.46, 2.18, 10.76], [6.26, 0.0, 7.75], [10.83, 5.12, 8.4], [5.91, 9.43, 4.91]], "Si": [[10.15, 6.82, 2.32], [9.21, 10.99, 9.49], [7.45, 1.72, 4.19], [10.73, 6.68, 7.94], [9.4, 9.1, 6.99], [6.26, 10.01, 9.05], [1.11, 4.19, 7.93], [2.02, 2.49, 1.87], [1.7, 8.65, 8.41], [3.36, 10.37, 10.2], [2.32, 2.08, 10.0], [6.24, 4.41, 8.42], [3.43, 7.5, 10.58], [5.16, 3.16, 10.95], [2.03, 5.72, 1.62], [2.65, 7.14, 4.15], [5.82, 7.7, 1.18], [8.62, 4.41, 1.66], [3.09, 6.41, 6.87], [9.31, 9.69, 2.45], [7.85, 2.75, 10.1], [5.49, 2.99, 5.74], [4.96, 9.0, 3.7], [5.48, 7.05, 8.33], [3.34, 11.03, 2.25], [10.88, 7.5, 5.06], [4.91, 2.53, 2.85], [7.47, 9.79, 4.94], [0.78, 0.34, 3.59]]}}, "density": {"method": "The volume that VASP's r²SCAN+rVV10 gave after the learned potential's quench.", "known_error": "It was 4% from the measured density (root mean square) in 45 oxide glasses and dense films.", "g_per_cm3": 2.48}, "thermal_conductivity": {"method": "Calculated by the harmonic theory of Allen and Feldman, in r²SCAN+rVV10 without spin, by our plane-wave PAW DFT code. That relaxed the cell's atoms again at its volume, to 0.003 eV/Å, and found its force constants by perturbation theory, at 500 eV and Γ. They were interpolated to 4×4×4 wavevectors, with the long-ranged forces of the Born charges. A mode's diffusivity sums its couplings to the others by the heat flux, and we gave that sum's delta function a Gaussian's standard deviation of 1.5 meV, which is four spacings of the lower half of the modes. The modes have Bose–Einstein statistics, and the structure is frozen at every temperature. Anharmonicity, the long free paths of sound waves, any electrons' heat and a film's interfaces are left out.", "known_error": "It usually reads low, and it failed its check on films. For about 55 bulk oxide glasses at room temperature, it gave a median 0.8 of the measured value, and 0.65 to 1.1 for eight in ten. About a quarter of those were measured as diffusivities, which we multiplied by our own heat capacities. For 19 oxide and nitride films the median was 0.8 too, but that range was 0.5 to 1.6, and it predicted the changes between one laboratory's films no better than assuming none. In–Zn and In–Ga–Zn oxides read 0.45 to 0.75, and no oxide of Hf or Zr could be checked. Other temperatures are nearly unchecked, and the cold values can be much lower still, as Si₃N₄'s was at 100 K.", "at_300_k_w_per_m_k": 0.91, "along_x_y_and_z_at_300_k_w_per_m_k": [0.796, 0.948, 0.985], "by_temperature_w_per_m_k": {"100 K": 0.436, "150 K": 0.617, "200 K": 0.745, "250 K": 0.839, "300 K": 0.91, "400 K": 1.01, "500 K": 1.07, "600 K": 1.11}}, "dielectric_response": {"method": "Perturbation theory in r²SCAN+rVV10 by our DFT code, on a shifted 2×2×2 mesh, with the ions' part from the harmonic modes at Γ. One soft mode can dominate that part in a cell.", "known_error": "These weren't themselves checked against measurements. In 356 oxide cells both constants were a median 2% above those of a method in VASP, whose static constant erred by about 25% against measured oxides. That one was 1.6 to 1.8 times too high for five of nine films with much La or Zr, and only 0.4 to 0.6 of the four highest measured constants, those of Nb₂O₅, SrTa₂O₆, LaLuO₃ and a bismuth borate.", "electronic_dielectric_constant": 2.48, "static_dielectric_constant": 5.11, "mean_born_charges_e": {"B": 2.04, "Ca": 2.34, "N": -1.94, "O": -1.69, "Si": 3.25}}, "notes_on_the_results": {"caution": ["In this cell, as last relaxed in r²SCAN+rVV10 by our DFT code, boron has only two neighbours within 2 Å at 2 of 5 sites. The learned potential's fast quench often leaves such atoms, which a real glass needn't have. In r²SCAN+rVV10, cells with them typically have a harmonic mode at 1,800 to 2,100 cm⁻¹, which cells without them lack."]}, "run_times": ["r²SCAN+rVV10 relaxation, perturbation theory with a field and Allen–Feldman sums in our DFT code (102 atoms): 388 s on 16 vCPUs (AMD EPYC)."]}